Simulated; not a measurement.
{"formula": "Ga2TeSeS", "space_group": "Cc", "property": "dielectric response", "method": {"name": "r²SCAN perturbation theory for the field, and r²SCAN+rVV10 finite displacements for the vibrations, at 0 K", "program": "dft", "known_error": "In our tests against measurements, in r²SCAN, electronic permittivities of main-group and closed-shell compounds were typically 4% too high (65 crystals), and static ones under 20 were 4% off (85, mostly measured at room temperature)."}, "notes": ["The indices and the reflectance, at normal incidence, hold well below the gap and above the vibrations, and the polarisability is by Clausius and Mossotti's relation. A single permittivity is a mean over directions, and the single index and the reflectance follow from the mean electronic permittivity. The principal indices are listed lowest first, and the birefringence is their spread.", "Tensors have x along a and y in the plane of a and b, and a Born tensor is that of the atom at its site's listed position, with a row for each direction of the field. An element's sites are numbered in the structure's order.", "The listed frequencies are harmonic, at Γ and transverse, with each degenerate set given once. Stability away from Γ wasn't calculated.", "The static permittivity is for a cell that keeps its shape, so it leaves out any part from a piezoelectric strain.", "The values leave out spin–orbit coupling.", "The remaining notes are on the crystal's structure and ground state.", "The gap in r²SCAN+rVV10 is typically 20 to 30% too narrow, by our tests."], "values": {"static_permittivity": 10.7, "electronic_permittivity": 6.92, "ionic_permittivity": 3.73, "refractive_index": 2.63, "principal_refractive_indices": [2.572, 2.606, 2.714], "birefringence": 0.142, "reflectance_below_the_gap": 0.202, "electronic_polarisability_Å3_per_formula_unit": 20.9, "static_permittivity_tensor": [[10.0, 0, -2.1], [0, 9.79, 0], [-2.1, 0, 12.2]], "electronic_permittivity_tensor": [[6.77, 0, -0.31], [0, 6.79, 0], [-0.31, 0, 7.21]], "born_charges_e": [{"site": "Ga1", "mean": 2.65, "tensor": [[2.49, 0.31, -0.02], [-0.69, 2.77, 0.3], [-0.44, 0.18, 2.69]]}, {"site": "Ga2", "mean": 2.58, "tensor": [[2.51, 0.48, -0.42], [-0.51, 2.49, 0.07], [0.08, 0.48, 2.72]]}, {"site": "Te", "mean": -1.36, "tensor": [[-0.88, -0.53, 0.52], [-0.44, -1.49, -0.21], [0.4, -0.18, -1.71]]}, {"site": "Se", "mean": -1.91, "tensor": [[-2.25, 0.03, 0.14], [-0.01, -1.21, 0.52], [0.15, 0.47, -2.28]]}, {"site": "S", "mean": -1.95, "tensor": [[-1.87, -0.68, -0.23], [-0.58, -2.56, 0.14], [-0.19, 0.14, -1.42]]}], "infrared_active_frequencies_cm-1": [51, 52, 73, 75, 82, 86, 95, 104, 110, 119, 127, 161, 185, 187, 191, 193, 197, 206, 207, 214, 218, 227, 228, 359, 363, 382, 383], "permittivity_that_each_adds": [0.09, 0.0, 0.03, 0.18, 0.14, 0.57, 0.06, 0.0, 0.18, 0.0, 0.11, 0.12, 0.12, 0.53, 0.27, 0.08, 0.0, 0.14, 0.05, 0.26, 0.0, 0.01, 0.36, 0.02, 0.08, 0.1, 0.24], "other_optical_frequencies_cm-1": [], "highest_polar_longitudinal_frequency_cm-1": 405}, "structure": {"cell": {"a": 11.7, "b": 6.903, "c": 7.631, "beta": 121.27}, "sites": [["Ga", "4a", 0, 0.0535, 0], ["Ga", "4a", 0.1623, 0.386, 0.5061], ["Te", "4a", 0.0105, 0.4183, 0.1072], ["Se", "4a", 0.3606, 0.412, 0.1233], ["S", "4a", 0.1977, 0.0896, 0.6377]], "relaxed_in": "r²SCAN+rVV10", "starting_structure": "a calculated one from the Open Quantum Materials Database"}, "ground_state": {"method": "r²SCAN+rVV10", "program": "dft", "energy_above_hull_meV_per_atom": 37, "magnetic_order": "none"}, "notes_on_the_results": {"notes": ["Of the 3.73 that the ions add to the mean permittivity, 0.57 comes from the vibration at 86 cm⁻¹ (kinetic energy 40% S, 24% Ga, 18% Te and 17% Se), 0.53 from that at 187 cm⁻¹ (54% Ga and 38% Te) and 0.36 from that at 228 cm⁻¹ (52% Ga and 45% Se). The lowest vibration that adds 0.1 or more is at 75 cm⁻¹ (43% Ga, 22% Se, 20% Te and 15% S), and adds 0.18. The polar vibrations' mean frequency, weighted by what each adds and taken over inverse squares, is 131 cm⁻¹. That leaves out those under 73 cm⁻¹, which together add only 0.09.", "The lowest optical vibration's kinetic energy is 38% Ga, 32% Te, 17% S and 13% Se, and the highest one's 77% S and 23% Ga."]}, "run_times": {"this_property": ["r²SCAN+rVV10 finite-difference Γ-point phonons with their ground state (10 atoms, 60 k-points): 1.9 min on 16 vCPUs (AMD EPYC).", "r²SCAN DFPT permittivity and Born charges with their ground state (10 atoms, 60 k-points, further k-points of its own for the field's response): 32 s on 16 vCPUs (AMD EPYC).", "Together these used 38 vCPU-minutes."]}}